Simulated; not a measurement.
{"formula": "Mg3Pd2Ga4", "space_group": "C2/m", "property": "orbital make-up of the electronic states", "method": {"name": "r²SCAN, with Löwdin's projections of the states", "program": "our DFT code", "known_error": "In our tests on 61 crystals, our DFT code and VASP agreed within 0.05 eV on a centre and 1 point on a share nine times in ten, but another choice of orbitals often changes a share by 10 to 60% of itself, and typically moves a centre by 0.1 eV, or by 0.3 for an early metal's d and 0.7 for a metal's p."}, "notes": ["Our DFT code projects the states on free atoms' orbitals, made orthogonal by Löwdin's method, and our own script averages over energy, so counts and shares are approximate.", "A shell's centre is the mean energy of the middle 80% of its filled states, over all its element's atoms, and its marks are the means around their 10% and 90% points. Its count includes its share of the bonds, so a formally empty shell has one too.", "Energies are from the Fermi level, and states are counted down to −12 eV, or −17 for Ga 4s and Ga 4p. A shell may have gaps between its marks, so its centre is a mean and needn't be a level. Weight in a distant band can pull a mark far out, and the centre too.", "Densities of states are of both spins, and are converged to about 5%, except beside narrow peaks and in dips. Those at the Fermi level are averaged over about 0.1 eV, so beside a steep edge they take in its tail.", "The rest of the states lies in shells that aren't named, such as most elements' outer s, or in no orbital, as between the atoms. Most metals' empty p shells aren't projected on, so their neighbours' counts and shares take in part of that weight."], "structure": {"cell": {"a": 9.697, "b": 4.374, "c": 7.492, "beta": 106.89}, "sites": [["Mg", "2a", 0, 0, 0], ["Mg", "4i", 0.4572, 0, 0.6779], ["Pd", "4i", 0.2486, 0, 0.267], ["Ga", "4i", 0.1426, 0, 0.561], ["Ga", "4i", 0.3096, 0, 0.944]], "relaxed_in": "r²SCAN", "starting_structure": "a calculated one from the Alexandria database"}, "values": {"filled_shells": {"Pd 4d": {"electrons_per_atom": 9.4, "centre_eV": -3.98, "lower_mark_eV": -5.4, "upper_mark_eV": -2.5}, "Ga 4s": {"electrons_per_atom": 1.2, "centre_eV": -6.87, "lower_mark_eV": -9.7, "upper_mark_eV": -1.9}, "Ga 4p": {"electrons_per_atom": 2.6, "centre_eV": -3.59, "lower_mark_eV": -7.7, "upper_mark_eV": -0.8}}, "states_at_the_fermi_level_per_eV_per_atom": 0.24, "mean_states_per_eV_per_atom_in_ranges_from_the_fermi_level": {"−1.5 to 0 eV": 0.3, "−0.3 to 0 eV": 0.26, "0 to 0.3 eV": 0.23, "0 to 1.5 eV": 0.28}, "shares_at_the_fermi_level_percent": {"Ga 4p": 52, "Ga 4s": 15, "Pd 4d": 13, "the rest": 20}, "states_at_the_fermi_level_per_eV_per_atom_of_its_element": {"Pd 4d": 0.14, "Ga 4s": 0.082, "Ga 4p": 0.28}}, "ground_state": {"method": "r²SCAN", "program": "our DFT code", "energy_above_hull_meV_per_atom": 26, "magnetic_order": "none"}, "notes_on_the_results": {"notes": ["Within 1.5 eV of the Fermi level the density of states, per eV and atom and averaged over about 0.1 eV, is highest (0.38) at the upper end of that range. Within 1.5 eV of the Fermi level it is lowest (0.23) at +0.20 eV.", "The remaining notes are on the crystal's structure and ground state.", "The crystal's relaxation began in space group P-1 with 9 atoms in the primitive cell, and ended within 0.03 Å of the higher symmetry of space group C2/m.", "Another structure of this formula, one from Alexandria in space group C2/m too but with its atoms arranged differently, lies 17 meV per atom below the crystal."]}, "run_times": {"this_property": ["Our DFT code, r²SCAN single point with density of states (9 atoms, 360 k-points, 2,142-point k-mesh for the density of states): 60 s on 16 vCPUs (AMD EPYC)."]}}